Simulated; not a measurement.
{"formula": "HgCdSe2", "space_group": "I-42d", "property": "Raman spectrum", "method": {"name": "harmonic modes at Γ, from force constants by displacements in r²SCAN+rVV10, and Born charges and Raman tensors by perturbation theory in r²SCAN, with Placzek's formula for a powder's areas at 532 nm and 300 K, off resonance", "program": "The DFT code, with our own scripts for the modes, their symmetries and their areas", "known_error": "In our tests on 40 insulators, half of 110 measured Raman lines were met within 1.4%, and nine in ten within 7%."}, "notes": ["Strongest means of largest area. Widths aren't calculated, and a narrow line may stand taller.", "Only a few kinds of bond are examined in naming a mode's motion, so it may also stretch others.", "Stability away from Γ wasn't calculated.", "The values leave out spin–orbit coupling.", "The remaining notes are on the crystal's structure and ground state.", "The ground state's two gaps alone don't show whether spin–orbit coupling has inverted the bands."], "caution": "Some of these results are doubtful; see the notes after them.", "values": {"lines_allowed_by_symmetry": 13, "strongest_line_cm-1": null, "strongest_line_percent_of_area": null, "strongest_line_efficiency_1e-9_per_cm_per_sr": null, "total_efficiency_1e-9_per_cm_per_sr": null, "lines": [{"frequency_cm-1": 19, "symmetry": "E", "area_percent_of_strongest": null, "kinetic_energy_and_motion": "Hg 71%, Se 16%"}, {"frequency_cm-1": 29, "symmetry": "B2", "area_percent_of_strongest": null, "kinetic_energy_and_motion": "Hg 41%, Cd 39%, Se 20%"}, {"frequency_cm-1": 32, "symmetry": "B1", "area_percent_of_strongest": null, "kinetic_energy_and_motion": "Hg 61%, Cd 24%, Se 15%"}, {"frequency_cm-1": 45, "symmetry": "E", "area_percent_of_strongest": null, "kinetic_energy_and_motion": "Cd 54%, Se 24%, Hg 22%"}, {"frequency_cm-1": 107, "symmetry": "E", "area_percent_of_strongest": null, "kinetic_energy_and_motion": "Hg 46%, Cd 42%"}, {"frequency_cm-1": 120, "symmetry": "B1", "area_percent_of_strongest": null, "kinetic_energy_and_motion": "Cd 57%, Hg 37%"}, {"frequency_cm-1": 145, "symmetry": "B2", "area_percent_of_strongest": null, "kinetic_energy_and_motion": "Se 70%, Cd 16%; stretches Hg–Se"}, {"frequency_cm-1": 148, "symmetry": "E", "area_percent_of_strongest": null, "kinetic_energy_and_motion": "Se 63%, Cd 28%; stretches Hg–Se and Cd–Se"}, {"frequency_cm-1": 165, "symmetry": "A1", "area_percent_of_strongest": null, "kinetic_energy_and_motion": "Se 100%"}, {"frequency_cm-1": 173, "symmetry": "E", "area_percent_of_strongest": null, "kinetic_energy_and_motion": "Se 79%; stretches Hg–Se"}, {"frequency_cm-1": 186, "symmetry": "E", "area_percent_of_strongest": null, "kinetic_energy_and_motion": "Se 73%, Cd 26%; stretches Cd–Se"}, {"frequency_cm-1": 188, "symmetry": "B1", "area_percent_of_strongest": null, "kinetic_energy_and_motion": "Se 78%, Cd 19%; stretches Cd–Se and Hg–Se"}, {"frequency_cm-1": 191, "symmetry": "B2", "area_percent_of_strongest": null, "kinetic_energy_and_motion": "Se 77%, Cd 21%; stretches Cd–Se"}], "optical_modes_by_where_symmetry_allows_them": {"Raman": "A1 + 3B1", "Raman and infrared": "3B2 + 6E", "neither Raman nor infrared": "2A2"}, "mean_electronic_permittivity": null}, "structure": {"cell": {"a": 6.117, "c": 12.268}, "sites": [["Hg", "4a", 0, 0, 0], ["Cd", "4b", 0, 0, 0.5], ["Se", "8d", 0.2531, 0.25, 0.125]], "relaxed_in": "r²SCAN+rVV10", "starting_structure": "a calculated one from the Alexandria database"}, "ground_state": {"method": "r²SCAN+rVV10", "program": "dft", "energy_above_hull_meV_per_atom": 17, "magnetic_order": "none"}, "notes_on_the_results": {"notes": ["In r²SCAN+rVV10 the crystal has almost no gap, so any laser would be in resonance.", "In r²SCAN+rVV10 the least direct gap is only 0.16 eV, under our limit of 0.3 eV, below which the response to a field may not be converged.", "In r²SCAN+rVV10 the least direct gap is only 0.16 eV, under our limit of 0.7 eV, below which a response of third order depends strongly on the gap, and may not be converged. So the lines' areas, the permittivity and any longitudinal frequency are unsettled, and nothing that rests on them counts as a value.", "Its lines under 50 cm⁻¹ aren't counted among the strongest, in the shares or in the efficiencies. They lie close to the laser's own line, and their areas go nearly as the inverse square of an unsure frequency. As calculated, and in percent of the strongest line above 50 cm⁻¹, those areas are 61 at 19, 1068 at 29, 74 at 32 and 189 at 45 cm⁻¹.", "By the unsettled areas, the line of largest area above 50 cm⁻¹, at 107 cm⁻¹ and of symmetry E, has an efficiency of 1223 × 10⁻⁹ per cm and steradian, and 76% of the area of all the transverse lines above 50 cm⁻¹. Together, they have 1600 × 10⁻⁹ per cm and steradian.", "With a least direct gap of only 0.16 eV in r²SCAN+rVV10, the Raman strengths are rough, and in our test a gap of 1.2 eV gave ZnO the wrong strongest line. They grow fast as a gap narrows, so any error in the gap shows in them, and a laser of 2.33 eV that is near the real gap, or above it, gives other strengths, by resonance.", "The lowest frequency is too near zero to tell whether the crystal would distort, since for such a vibration a real one under 20 cm⁻¹ can't be told from an imaginary one.", "Polar modes are given at their transverse frequencies, with only the Raman area that is scattered within about 15 cm⁻¹ of those. Their longitudinal and oblique waves scatter at other frequencies, up to 197 cm⁻¹, and are left out of the lines, the total and the shares.", "The remaining notes are on the crystal's structure and ground state.", "In r²SCAN+rVV10, a gap as narrow as this crystal's is often half the real one, or less."]}, "run_times": {"this_property": ["r²SCAN+rVV10 finite-difference Γ-point phonons with their ground state, 2 runs (8 atoms): 91 s (200 k-points) and 6.3 min (800 k-points) on 16 vCPUs (Intel Xeon).", "r²SCAN DFPT permittivity and Born charges with their ground state (8 atoms, 200 k-points, 8×8×8 k-mesh for the density and further k-points of its own for the field's response): 86 s on 16 vCPUs (Intel Xeon).", "r²SCAN DFPT Raman tensors and χ⁽²⁾ with their ground state (8 atoms, 4×4×4 k-mesh, 8×8×8 k-mesh for the density and further k-points of its own for the field's response): 43 min on 16 vCPUs (Intel Xeon).", "Together these used 14 vCPU-hours."]}}